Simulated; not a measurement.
{"formula": "GaIrS", "space_group": "Pmn2_1", "property": "surface energy and band edges", "of": {"face": "(1 1 0)", "termination": "GaS, with Ir at 0.37 Å beneath it as cut"}, "method": {"name": "r²SCAN on a slab, with HSE06 for the band edges that are marked so", "program": "dft", "known_error": "In our tests on ten faces, ionisation energies were on average 0.4 eV off in HSE06 and 0.8 in r²SCAN, and up to 1.1 and 1.7 too low (MgO), and seven faces' affinities 0.3 and 0.4 eV off on average, and up to 0.9 and 1.2; the surface energy is untested."}, "notes": ["The band edges are the crystal's own, and leave out the face's states in the gap.", "The cut breaks 5.3 Ga–Ir (2.58 Å) and 5.3 Ir–S (2.30 Å) bonds per nm², besides 5.3 Ga–Ga (2.92 Å) and 5.3 Ir–Ir (2.92 Å) contacts, for the two new faces together.", "The slab is bare and stoichiometric. A learned potential (PET-OMat) chose its cut and starting positions, from which r²SCAN relaxed it, with its middle held. A reconstruction may have been missed.", "The remaining notes are on the crystal's structure and ground state.", "With spin–orbit coupling a gap in r²SCAN is usually too narrow, so it needn't be nearer the real one than the gap without."], "values": {"surface_energy_J_per_m2": 1.13, "ionisation_energy_eV": 5.22, "electron_affinity_eV": 4.38, "ionisation_energy_hse06_eV": 5.35, "electron_affinity_hse06_eV": 4.09, "gap_at_face_eV": 0.13, "filled_surface_states_above_valence_top_eV": 0.21, "empty_surface_states_below_conduction_bottom_eV": 0.5, "tensile_surface_stress_averaged_over_directions_N_per_m": 1.3, "outer_atoms_move_out_from_slab_middle_A": {"S": 0.19, "Ga": -0.27}}, "structure": {"cell": {"a": 2.924, "b": 5.437, "c": 6.151}, "sites": [["Ga", "2a", 0, 0.0778, 0], ["Ir", "2a", 0, 0.2789, 0.3561], ["S", "2a", 0, 0.4225, 0.7376]], "relaxed_in": "r²SCAN", "starting_structure": "a calculated one from the Alexandria database", "slab": {"atoms": 42, "thickness_A": 18.0, "surface_cell": {"a": 6.15, "b": 6.17, "gamma": 90.0}}}, "ground_state": {"method": "r²SCAN", "program": "dft", "energy_above_hull_meV_per_atom": 64, "magnetic_order": "none"}, "notes_on_the_results": {"notes": ["The band edges in HSE06 rest on its gap for the crystal, of 1.26 eV. In our tests on eight semiconductors of Ru or Ir, HSE06's gaps were 0.3 eV wider than measured on average, and r²SCAN's were the nearer in six.", "The values leave out spin–orbit coupling, which takes the crystal's gap from 0.85 to 0.69 eV, and can move both band edges.", "The remaining notes are on the crystal's structure and ground state.", "At its size, the gap in r²SCAN is typically 20 to 40% too narrow, by our tests, and can be under half the real one."]}, "run_times": {"this_property": ["The learned potential PET-OMat, first guess at the structure, which DFT may not use (6 atoms): 6 s on 4 vCPUs (AMD EPYC).", "The learned potential PET-OMat, screening and relaxations of candidate slabs, 4 runs (at most 128 atoms): from 26 s (1 face) to 2.8 min (14 faces) on 16 vCPUs, summing to 5.0 min.", "r²SCAN relaxation in a fixed cell, 13 runs (cell with vacuum): from 23 s (24 atoms, 32 k-points, 6 steps) to 4.6 min (72 atoms, 35 k-points, 6 steps) on 16 vCPUs (Intel Xeon), summing to 22 min.", "r²SCAN single point, 21 runs: from 12 s (6 atoms, 2,090 k-points) to 9.8 min (72 atoms, 70 k-points, cell with vacuum) on 16 vCPUs, summing to 38 min.", "r²SCAN single point, 10 runs: from 10 s (6 atoms, 350 k-points) to 55 s (24 atoms, 50 k-points, cell with vacuum) on 4 vCPUs (Intel Xeon), summing to 4.3 min.", "r²SCAN single point with band energies, 2 runs (cell with vacuum): 36 s (42 atoms, 25 k-points, bands at 16 k-points) and 37 s (24 atoms, 50 k-points, bands at 34 k-points) on 16 vCPUs (Intel Xeon).", "r²SCAN single point with band energies, 2 runs (6 atoms, bands at 1 k-point): 5 s (225 k-points) and 6 s (250 k-points) on 4 vCPUs (Intel Xeon).", "HSE06 single point with band energies (6 atoms, 225 k-points, bands at 8 k-points): 25 s on 16 vCPUs (Intel Xeon).", "HSE06 single point (6 atoms, 225 k-points): 46 s on 16 vCPUs (AMD EPYC).", "HSE06 single point, 5 runs (cell with vacuum): from 39 s (18 atoms, 18 k-points) to 7.0 min (48 atoms, 12 k-points) on 16 vCPUs (Intel Xeon), summing to 15 min.", "Together these used 22 vCPU-hours.", "These runs were for 6 cuts of its faces together."]}}